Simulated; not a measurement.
{"formula": "YMn3Ge2", "space_group": "C2/m", "property": "magnetic ground state among collinear orders", "method": {"name": "r²SCAN", "program": "dft", "known_error": "On metals of V to Ni other than oxides and halides in our tests, it told rightly whether a magnet has a net moment or is an antiferromagnet in 82 of 96, made strong magnets' net moments 14% too large on average, and gave moments to 13 of 22 that have no magnetic order. Its competing phases and elements may have used any of our builds. Put on one zero, their energies agreed within 0.13 meV per atom in nine of ten, but about one magnetic run in fifty ended in another state."}, "notes": ["The moments are spins alone, and a site's is that within a sphere whose radius is about 0.4 of its atom's shortest bond.", "A label such as Mn1 counts that element's sites, in the structure's order.", "Plain r²SCAN's moments in the antiferromagnetic metals that we tested were about right where the measured ones are large, but 1 to 2 μB too high where those are about 2 μB or less. Plain r²SCAN also gives moments, small or large, to many metals that have no magnetic order.", "r²SCAN's large moments on Mn made several metals' volumes over 5% too large in our tests."], "caution": "Some of these results are doubtful; see the notes after them.", "values": {"magnetic_order": "antiferromagnetic", "kind_of_order_is_decided_in_this_method": true, "net_moment_μB_per_formula_unit": 0.0, "site_moments_μB": {"Y": [0.08, -0.08], "Mn1": [3.55, -3.55], "Mn2": [3.54, -3.54], "Mn3": [3.41, -3.41]}, "list_of_orders": [{"order": "spins opposed in none of the Mn2–Mn3 pairs at 2.67 Å, all of the Mn2–Mn2 pairs at 2.68 Å, all of the Mn3–Mn3 pairs at 2.71 Å and all of the Mn1–Mn1 pairs at 5.50 Å", "energy_meV_per_magnetic_atom": -95}, {"order": "the ground state's order (spins opposed in all of the Mn2–Mn3 pairs at 2.67 Å, all of the Mn2–Mn2 pairs at 2.68 Å, none of the Mn3–Mn3 pairs at 2.71 Å and all of the Mn1–Mn1 pairs at 5.50 Å)", "energy_meV_per_magnetic_atom": -94}, {"order": "spins opposed in none of the Mn2–Mn3 pairs at 2.67 Å, all of the Mn2–Mn2 pairs at 2.68 Å, all of the Mn3–Mn3 pairs at 2.71 Å and none of the Mn1–Mn1 pairs at 5.50 Å", "energy_meV_per_magnetic_atom": -87}, {"order": "parallel spins", "energy_meV_per_magnetic_atom": 0}]}, "structure": {"cell": {"a": 15.073, "b": 4.043, "c": 7.644, "beta": 116.05}, "sites": [["Y", "4i", 0.1462, 0, 0.0604], ["Mn", "4i", 0.0496, 0, 0.3887], ["Mn", "4i", 0.3076, 0, 0.5404], ["Mn", "4i", 0.4101, 0, 0.3425], ["Ge", "4i", 0.2016, 0, 0.7273], ["Ge", "4i", 0.4812, 0, 0.8249]], "relaxed_in": "r²SCAN", "starting_structure": "a calculated one from the Alexandria database"}, "ground_state": {"method": "r²SCAN", "program": "dft", "energy_above_hull_meV_per_atom": 25}, "notes_on_the_results": {"notes": ["By their coarse meshes of k-points, the list's energies can be several meV off.", "Spins are opposed in all of the Mn2–Mn2 pairs at 2.56 Å and in all of the Mn2–Mn3 pairs at 2.59 Å.", "This is the lowest state found from 43 collinear starts. The list's distances and energies, per Mn, are from rougher runs with fewer k-points, on the structure relaxed from parallel spins. With the two compared states relaxed and with the full k-points, this state lies 119 meV per Mn below parallel spins. The order that is lowest in the list ends 7.9 meV per Mn above this one. The list leaves out further states, from −85 up.", "By our own fit to the orders' energies, the couplings compete. So a non-collinear order, which this search leaves out, may be lower."]}}